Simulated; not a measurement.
{"formula": "SrRh2P2", "space_group": "I4/mmm", "property": "surface energy and work function", "of": {"face": "(0 0 1)", "termination": "half a plane of Sr, with P at 1.71 Å beneath it as cut"}, "method": {"name": "r²SCAN on a slab", "program": "dft", "known_error": "In our r²SCAN tests, work functions were 0.2 eV too low on average and up to 0.7 (37 faces of 16 crystals), and five elements' mean surface energies within 21% of measurement; compounds' are untested."}, "notes": ["Those differ slightly, which adds to the error of any difference between the runs, and can by itself fail a check.", "The surface stress is rough: in our test on one face of a metal, it went from 0.8 to 1.9 N/m with the mesh and the thickness.", "The cut leaves half of one plane on each side, and a face that ends in a whole plane can have very different values.", "The cut breaks 25.9 Sr–P (3.26 Å) bonds per nm², for the two new faces together.", "The slab is bare and stoichiometric. A learned potential (PET-OMat) chose its cut and starting positions, from which r²SCAN relaxed it. A reconstruction may have been missed, and no other thickness was tried.", "The remaining notes are on the crystal's structure and ground state.", "A real form can lie above another if it is made at high pressure or temperature. DFT can also misrank two forms, as r²SCAN puts rutile above anatase, and hcp Co above bcc."], "values": {"surface_energy_J_per_m2": 0.77, "work_function_eV": 1.64, "tensile_surface_stress_averaged_over_directions_N_per_m": 0.9, "outer_atoms_move_out_from_slab_middle_A": {"Sr": -0.41}}, "structure": {"cell": {"a": 3.927, "c": 11.966}, "sites": [["Sr", "2a", 0, 0, 0], ["Rh", "4d", 0, 0.5, 0.25], ["P", "4e", 0, 0, 0.3574]], "relaxed_in": "r²SCAN", "starting_structure": "a calculated one from the Materials Project", "slab": {"atoms": 30, "thickness_A": 17.9, "surface_cell": {"a": 5.55, "b": 5.55, "gamma": 90.0}}}, "ground_state": {"method": "r²SCAN", "program": "dft", "energy_above_hull_meV_per_atom": 50, "magnetic_order": "none"}, "notes_on_the_results": {"notes": ["Another cut of this face gives 0.84 J/m², as the mean of its two sides.", "The remaining notes are on the crystal's structure and ground state.", "The crystal lies 50 meV per atom above another structure of this formula, one built by analogy with a form of SrIr₂P₂, in space group P3_221."]}, "run_times": {"this_property": ["The learned potential PET-OMat, first guess at the structure, which DFT may not use (5 atoms): 7 s on 4 vCPUs (Intel Xeon).", "The learned potential PET-OMat, screening and relaxations of candidate slabs, 3 runs (at most 112 atoms): from 36 s (1 face) to 3.2 min (12 faces) on 16 vCPUs (AMD EPYC), summing to 4.5 min.", "r²SCAN relaxation in a fixed cell, 5 runs (cell with vacuum): from 18 s (15 atoms, 100 k-points, 4 steps) to 82 s (30 atoms, 50 k-points, 4 steps) on 16 vCPUs (AMD EPYC), summing to 4.1 min.", "r²SCAN single point, 4 runs: from 37 s (5 atoms, 2,156 k-points) to 72 s (5 atoms, 2,268 k-points) on 4 vCPUs (AMD EPYC), summing to 3.9 min.", "r²SCAN single point, 5 runs: from 25 s (10 atoms, 1,100 k-points) to 92 s (40 atoms, 63 k-points, cell with vacuum) on 16 vCPUs (AMD EPYC), summing to 4.8 min.", "r²SCAN single point (30 atoms, 100 k-points, cell with vacuum): 91 s on 16 vCPUs (AMD EPYC).", "Together these used 4.2 vCPU-hours.", "These runs were for 5 cuts of its faces together."]}}